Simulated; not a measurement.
{"formula": "SnIrTe", "space_group": "P2_1", "property": "elastic stiffness", "method": {"name": "r²SCAN, from the stresses under strains of about 1% with the atoms relaxed, at 0 K", "program": "dft", "known_error": "In our tests of r²SCAN on semiconductors and insulators without moments, the bulk modulus was typically 6% from the measured one (167 crystals), and the shear modulus 4%, mostly too high (57)."}, "notes": ["The constants are the independent ones, in Voigt's notation, with x along a and y in the plane of a and b.", "The first three moduli are a polycrystal's, as Hill's means of Reuss's and Voigt's bounds, and they give the sound speeds and the Debye temperature. The hydrostatic bulk modulus is a single crystal's, in the limit of zero pressure. The minimum conductivity is Cahill's estimate of what vibrations alone would carry in the same solid fully disordered, at high temperature, and isn't the crystal's.", "An elastically stable crystal can still have unstable vibrations.", "The values leave out spin–orbit coupling.", "The remaining notes are on the crystal's structure and ground state.", "With spin–orbit coupling a gap in r²SCAN is usually too narrow, so it needn't be nearer the real one than the gap without."], "caution": "The crystal's structure or ground state is in some doubt; see the notes after the results.", "structure": {"cell": {"a": 6.708, "b": 6.606, "c": 6.804, "beta": 115.21}, "sites": [["Sn", "2a", 0.1429, 0, 0.1324], ["Sn", "2a", 0.352, 0.4944, 0.4219], ["Ir", "2a", 0.2652, 0.1446, 0.5452], ["Ir", "2a", 0.2793, 0.6477, 0.0387], ["Te", "2a", 0.1496, 0.7702, 0.6282], ["Te", "2a", 0.3414, 0.2757, 0.9317]], "relaxed_in": "r²SCAN", "starting_structure": "a calculated one from the Alexandria database"}, "values": {"bulk_modulus_GPa": 116, "shear_modulus_GPa": 72.3, "young_modulus_GPa": 180, "poisson_ratio": 0.24, "elastically_stable": true, "elastic_constants_GPa": {"C11": 202, "C12": 69.3, "C13": 64.7, "C22": 253, "C23": 61.2, "C33": 211, "C44": 70.7, "C55": 60.2, "C66": 87.8, "C15": 7.2, "C25": -16.6, "C35": -18.2, "C46": -22.1}, "density_g_per_cm3": 10.7, "hydrostatic_bulk_modulus_GPa": 115, "bulk_modulus_bounds_GPa": [115, 117], "shear_modulus_bounds_GPa": [69.6, 75.1], "universal_anisotropy_index": 0.42, "bulk_over_shear_modulus": 1.61, "young_moduli_along_x_y_z_GPa": [168, 217, 179], "linear_compressibilities_along_x_y_z_per_TPa": [3.04, 2.43, 3.21], "longitudinal_sound_speed_km_per_s": 4.46, "transverse_sound_speed_km_per_s": 2.6, "mean_sound_speed_km_per_s": 2.89, "debye_temperature_K": 303, "minimum_lattice_thermal_conductivity_W_per_m_K": 0.67}, "ground_state": {"method": "r²SCAN", "program": "dft", "energy_above_hull_meV_per_atom": 17, "magnetic_order": "none"}, "notes_on_the_results": {"notes": ["The remaining notes are on the crystal's structure and ground state.", "Another structure of this formula, one from Alexandria in space group P2_1/c, lies 15 meV per atom below the crystal.", "Without spin–orbit coupling, a narrow gap in r²SCAN of a compound of Sb, Te, Hg or Tl can be too wide as well as too narrow."]}, "run_times": {"this_property": ["r²SCAN relaxation in a fixed cell for the elastic constants, 8 runs (12 atoms, 192 k-points): from 44 s to 1.9 min (both of those: 5 steps) on 16 vCPUs, summing to 11 min."]}}